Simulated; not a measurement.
{"formula": "C10H12Cl2CuN4O2", "space_group": "P-1", "property": "Bader charges", "method": {"name": "r²SCAN+rVV10, with Bader's analysis of the density", "program": "our DFT code", "known_error": "In our tests on over 100 crystals, our DFT code's and VASP's mean charges of an element differed by 0.01 e in the median, and by about 0.3 e at most, in perchlorates, where our DFT code's match a calculation with all the electrons."}, "notes": ["Sites are numbered by element in the order of the structure's list, and are given only where an element's atoms differ by 0.05 e or more.", "A Bader charge is not an oxidation state: in a salt it's usually smaller, and in an alloy it also counts how the atoms share the space.", "Our own script averages the atoms' charges, and gives any maximum of the density on a bond between two like atoms of a non-metal or metalloid to those atoms.", "The remaining notes are on the crystal's structure and ground state.", "r²SCAN binds monovalent Cu in oxides too weakly against divalent Cu and the metal, by about 0.1 eV for each Cu atom in our test against measurement. So it makes Cu₂O unstable against CuO and Cu, though the real one is stable. r²SCAN binds monovalent Cu in halides too weakly against divalent Cu and the metal, by 0.3 to 0.5 eV for each Cu atom in our tests against measurement. So it makes the real CuCl, CuBr and CuI unstable, and halides with less Cu too stable.", "Without a U, the gap in r²SCAN+rVV10 of a compound with moments on an open d shell can be several times too narrow.", "r²SCAN+rVV10 can choose the wrong magnetic order, or give one to a crystal that really has none."], "caution": "The crystal's structure or ground state is in some doubt; see the notes after the results.", "structure": {"cell": {"a": 7.881, "b": 8.044, "c": 11.317, "alpha": 73.57, "beta": 74.69, "gamma": 72.18}, "sites": [["Cu", "2i", 0.171, 0.2886, 0.2651], ["C", "2i", 0.0847, 0.1605, 0.697], ["C", "2i", 0.1353, 0.2335, 0.7762], ["C", "2i", 0.2011, 0.3496, 0.5227], ["C", "2i", 0.2219, 0.3716, 0.7231], ["C", "2i", 0.2592, 0.4301, 0.5938], ["C", "2i", 0.2606, 0.5554, 0.0301], ["C", "2i", 0.3116, 0.5881, 0.2127], ["C", "2i", 0.3173, 0.7093, 0.9626], ["C", "2i", 0.3717, 0.7419, 0.1519], ["C", "2i", 0.3745, 0.8031, 0.0238], ["O", "2i", 0.0198, 0.1445, 0.3908], ["O", "2i", 0.3401, 0.8032, 0.5664], ["N", "2i", 0.1152, 0.219, 0.5729], ["N", "2i", 0.221, 0.4057, 0.3905], ["N", "2i", 0.2584, 0.495, 0.1526], ["N", "2i", 0.2978, 0.5323, 0.3414], ["H", "2i", 0.0395, 0.1538, 0.4724], ["H", "2i", 0.0162, 0.0529, 0.7341], ["H", "2i", 0.1134, 0.8282, 0.6042], ["H", "2i", 0.1064, 0.1837, 0.8771], ["H", "2i", 0.213, 0.4786, -0.0129], ["H", "2i", 0.2612, 0.4336, 0.7818], ["H", "2i", 0.3275, 0.5363, 0.5497], ["H", "2i", 0.3154, 0.7549, 0.8633], ["H", "2i", 0.366, 0.8743, 0.4809], ["H", "2i", 0.3964, 0.8489, 0.6139], ["H", "2i", 0.4084, 0.8129, 0.2061], ["H", "2i", 0.4191, 0.9225, -0.0283], ["Cl", "2i", 0.0938, 0.2157, 0.1105], ["Cl", "2i", 0.4528, 0.0521, 0.3006]], "relaxed_in": "r²SCAN+rVV10", "starting_structure": "a measured one from the Crystallography Open Database"}, "values": {"mean_charges_e": {"Cu": 1.11, "C": 0.29, "O": -1.24, "N": -0.92, "H": 0.29, "Cl": -0.68}, "charges_of_unlike_sites_e": {"C1": 0.55, "C2": -0.02, "C3": 0.93, "C4": -0.02, "C5": 0.01, "C6": 0.55, "C7": 0.93, "C8": 0.0, "C9": 0.0, "C10": 0.0, "N1": -1.32, "N2": -0.56, "N3": -1.31, "N4": -0.5, "H1": 0.64, "H2": 0.13, "H3": 0.65, "H4": 0.11, "H5": 0.13, "H6": 0.07, "H7": 0.16, "H8": 0.12, "H9": 0.6, "H10": 0.6, "H11": 0.15, "H12": 0.11, "Cl1": -0.64, "Cl2": -0.71}, "mean_basin_volumes_Å3": {"Cu": 11.0, "C": 10.0, "O": 17.6, "N": 12.7, "H": 4.7, "Cl": 32.1}}, "ground_state": {"method": "r²SCAN+rVV10", "program": "our DFT code", "energy_above_hull_meV_per_atom": 263, "magnetic_order": "antiferromagnetic", "kind_of_order_is_decided_in_this_method": false}, "notes_on_the_results": {"notes": ["The remaining notes are on the crystal's structure and ground state.", "Its volume ends 6% smaller than in the measured structure from which it began. The calculation leaves out thermal and zero-point expansion.", "The magnetic order is undecided, since the lowest states are too close to rank with confidence."]}, "run_times": {"this_property": ["Our DFT code, r²SCAN+rVV10 single point with Bader charges (62 atoms, 75 k-points, spin-polarised): 7.3 min on 16 vCPUs (Intel Xeon)."]}}